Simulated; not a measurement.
{"series": "Core levels after adsorption of the hydrides of Si, P, S and Cl on aminated monoclinic HfO₂(001), with 3.8 bridging NH₂ and 3.8 bridging OH per nm²", "what_changes": "the element", "about": "These values are gathered from the members' own records, and the series may have further members that aren't given here. A pair of members is compared in the methods that have both. The methods disagree on it if two put it in opposite orders, each by more than any stated margin, and it's otherwise too close to tell if one is within that margin. Signs are counted likewise. A percentage is null where the mean size is within the margin. Agreement between methods doesn't show that they're right.", "quantities": [{"quantity": "shift of the named atom's line from the free molecule's, in eV", "methods_and_checks": ["Plane-wave PAW DFT in VASP 6.6.1, as the difference of total energies with and without a core hole, corrected on a surface for the hole's periodic images. Each functional takes the same structure, which r²SCAN+rVV10 in our DFT code relaxed, mostly from a learned potential's proposal. Each element's binding energies are tied to one measured line, so the functionals' agreement on their size shows little, and it's their changes between members that test them. The runs have a frozen core, and on our test molecules r²SCAN's 2p shifts of Al, Si, P and S were on average 6 to 7% larger than all-electron PySCF's, by up to 0.6 eV, and some metals' were off by as large a share or more. A small shift whose initial- and final-state parts nearly cancel can be off by a larger one. A member with unlike atoms of an element gives the sort that its note names. Unless the quantity names an element, that atom can be of another element from one member to the next, as the one that binds comes first. Outside metals each face has its own zero, its vacuum level, so a change of binding energy between faces includes that of their potentials, and spectra wouldn't show it as it stands. Members can differ in their site and coverage, and their own records have the known errors."], "members": [{"member": "PH3", "note": "2p3/2 of P in PH3, bonded to 3 H, and to Hf of the surface; counted from free PH3's P bonded to 3 H; its sort is unchecked against measurements", "r²SCAN": -0.94, "HSE06": -0.87, "PBEsol": -1.04}, {"member": "H2S", "note": "2p3/2 of S in H2S, bonded to 2 H, and to Hf of the surface; counted from free H2S's S bonded to 2 H; its sort is unchecked against measurements", "r²SCAN": -1.74, "HSE06": -1.69, "PBEsol": -1.83}], "agreement": {"margin": 0.1, "all methods": {"on_each_member's_sign": {"agree": 2, "disagree": 0}, "on_each_pair's_order": {"agree": 1, "disagree": 0}}, "HSE06 against r²SCAN": {"on_each_member's_sign": {"agree": 2, "disagree": 0}, "on_each_pair's_order": {"agree": 1, "disagree": 0}, "mean_difference": 0.06, "mean_absolute_difference_as_percent_of_the_mean_size": 4.5, "mean_absolute_difference_in_changes_between_members_as_percent_of_their_mean_size": 2.5}, "PBEsol against r²SCAN": {"on_each_member's_sign": {"agree": 2, "disagree": 0}, "on_each_pair's_order": {"agree": 1, "disagree": 0}, "mean_difference": -0.095, "mean_absolute_difference_as_percent_of_the_mean_size": 7.1, "mean_absolute_difference_in_changes_between_members_as_percent_of_their_mean_size": 1.3}}}, {"quantity": "shift from the substrate's own line, of a surface atom that the species has changed, in eV", "methods_and_checks": ["Plane-wave PAW DFT in VASP 6.6.1, as the difference of total energies with and without a core hole, corrected on a surface for the hole's periodic images. Each functional takes the same structure, which r²SCAN+rVV10 in our DFT code relaxed, mostly from a learned potential's proposal. Each element's binding energies are tied to one measured line, so the functionals' agreement on their size shows little, and it's their changes between members that test them. The runs have a frozen core, and on our test molecules r²SCAN's 2p shifts of Al, Si, P and S were on average 6 to 7% larger than all-electron PySCF's, by up to 0.6 eV, and some metals' were off by as large a share or more. A small shift whose initial- and final-state parts nearly cancel can be off by a larger one. A member with unlike atoms of an element gives the sort that its note names. Unless the quantity names an element, that atom can be of another element from one member to the next, as the one that binds comes first. Outside metals each face has its own zero, its vacuum level, so a change of binding energy between faces includes that of their potentials, and spectra wouldn't show it as it stands. Members can differ in their site and coverage, and their own records have the known errors."], "members": [{"member": "PH3", "note": "4f7/2 of surface Hf bonded to 5 O and N, and to P of the species; its sort is unchecked against measurements", "r²SCAN": -0.23, "HSE06": -0.23, "PBEsol": -0.21}, {"member": "H2S", "note": "4f7/2 of surface Hf bonded to 5 O and N, and to S of the species; its sort is unchecked against measurements", "r²SCAN": -0.19, "HSE06": -0.19, "PBEsol": -0.18}], "agreement": {"margin": 0.1, "all methods": {"on_each_member's_sign": {"agree": 2, "disagree": 0}, "on_each_pair's_order": {"agree": 0, "disagree": 0, "too_close_to_tell": 1}}, "HSE06 against r²SCAN": {"on_each_member's_sign": {"agree": 2, "disagree": 0}, "on_each_pair's_order": {"agree": 0, "disagree": 0, "too_close_to_tell": 1}, "mean_difference": 0.0, "mean_absolute_difference_as_percent_of_the_mean_size": 0.0, "mean_absolute_difference_in_changes_between_members_as_percent_of_their_mean_size": null}, "PBEsol against r²SCAN": {"on_each_member's_sign": {"agree": 2, "disagree": 0}, "on_each_pair's_order": {"agree": 0, "disagree": 0, "too_close_to_tell": 1}, "mean_difference": 0.015, "mean_absolute_difference_as_percent_of_the_mean_size": 7.1, "mean_absolute_difference_in_changes_between_members_as_percent_of_their_mean_size": null}}}]}